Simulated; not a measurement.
{"formula": "FrAgGeO3", "space_group": "C2/m", "property": "spin–orbit splittings at the band edges", "method": {"name": "r²SCAN with spin–orbit coupling", "program": "dft", "known_error": "In our tests on 11 semiconductors with no atom heavier than tellurium, r²SCAN's split-off energies were typically 5% under the measured ones (in Carrier and Wei, arXiv:cond-mat/0403409), while its gaps are usually too narrow, and its spin splittings have had only one test against measurement (Sakano et al., arXiv:1205.3005)."}, "notes": ["The bands, and so the gap, were made self-consistent with spin–orbit coupling, with no atom moved.", "The crystal has an inversion, which with time reversal keeps every level twofold, so no band's spins are split.", "Coordinates of k are in the reciprocal axes of the conventional cell.", "The remaining notes are on the crystal's structure and ground state.", "Nearly all the compounds of Fr from which the hull is built are copies of like elements' compounds, so a missing competing phase is likelier than usual.", "r²SCAN puts Cu's and Ag's filled d levels too high, so such a compound's gap is typically 0.8 to 1.5 eV too narrow, and can close."], "values": {"r²SCAN_gap_without_the_coupling_eV": 2.18, "r²SCAN_gap_with_the_coupling_eV": 2.16, "valence_top_at": "zone-boundary point k = (1, 0, −0.5)", "conduction_bottom_at": "Γ", "valence_spin_splitting_meV": 0, "valence_spin_splitting_coefficient_α_eV_Å": 0, "conduction_spin_splitting_meV": 0, "conduction_spin_splitting_coefficient_α_eV_Å": 0}, "structure": {"cell": {"a": 13.278, "b": 6.29, "c": 7.641, "beta": 120.66}, "sites": [["Fr", "4i", 0.1912, 0, 0.7064], ["Ag", "4g", 0, 0.2448, 0], ["Ge", "4i", 0.4545, 0, 0.6165], ["O", "4i", 0.3975, 0, 0.3429], ["O", "8j", 0.0808, 0.2636, 0.3121]], "relaxed_in": "r²SCAN", "starting_structure": "a guess, made by putting other elements into another crystal's structure, with its cell estimated from like compounds, by learned potentials and a fit to DFT's volumes"}, "ground_state": {"method": "r²SCAN", "program": "dft", "energy_above_hull_meV_per_atom": 29, "magnetic_order": "none"}, "notes_on_the_results": {"notes": ["Without the coupling, neither edge is a threefold level that lies clear of the other bands, so no split-off energy is given."]}, "run_times": {"this_property": ["r²SCAN+SOC single point with band energies (12 atoms, 36 k-points, with a search for the band edges over many further k-points): 6.3 min on 16 vCPUs (Intel Xeon)."]}}